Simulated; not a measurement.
{"material": "amorphous Co₄₁B₂₄Zr₂₀Fe₁₅", "nominal_atomic_percent": {"B": 24.0, "Co": 41.0, "Fe": 15.0, "Zr": 20.0}, "how_its_cells_were_made": "The learned potential PET-OMat-S 1.0 cooled 4 melts of about 100 atoms (starting temperature 2900 to 3500 K) at 80 to 97 K/ps, with its pressure corrected to DFT's, to 45% of their starting temperature, and then to 300 K in a few ps. VASP, in r²SCAN at one k-point, with collinear spin from a ferromagnetic start, then relaxed each glass's atoms and volume at 0 K. So fast a quench leaves more disorder than a real glass has, and the composition may really crystallise or unmix.", "cell": "Number 2 of 4. One cell's values scatter about the glass's.", "atoms_in_the_cell": {"B": 24, "Co": 42, "Fe": 15, "Zr": 20}, "structure": {"method": "A learned potential's quench, relaxed in r²SCAN by VASP.", "cubic_cell_side_angstrom": 10.599, "positions_angstrom": {"B": [[0.67, 1.83, 3.64], [10.07, 4.05, 1.34], [6.39, 3.07, 5.79], [8.59, 9.33, 4.5], [1.5, 9.33, 3.74], [7.7, 0.35, 7.28], [2.74, 8.83, 9.38], [9.45, 7.87, 10.44], [7.45, 5.82, 3.67], [2.23, 7.99, 7.91], [8.84, 6.95, 1.22], [1.27, 2.48, 5.27], [3.73, 5.24, 7.97], [0.41, 0.48, 0.97], [4.4, 2.22, 10.16], [4.21, 3.31, 2.94], [5.71, 6.99, 0.11], [5.21, 5.65, 1.08], [10.44, 6.67, 3.58], [8.56, 4.83, 9.09], [1.25, 3.17, 8.59], [7.35, 9.37, 3.32], [4.61, 6.52, 4.85], [3.39, 0.28, 1.85]], "Co": [[3.08, 8.97, 2.15], [4.84, 8.54, 5.51], [6.99, 0.75, 1.99], [1.68, 4.11, 0.1], [0.8, 5.74, 1.86], [9.79, 2.02, 5.01], [10.11, 5.94, 10.55], [5.46, 9.73, 2.73], [9.94, 10.01, 10.28], [0.05, 7.82, 7.02], [9.02, 6.13, 5.12], [6.17, 7.41, 3.91], [3.86, 9.31, 7.58], [3.12, 6.69, 6.48], [6.14, 9.65, 7.2], [6.11, 5.0, 4.98], [8.23, 4.38, 0.47], [2.0, 10.03, 0.22], [8.09, 2.15, 6.53], [4.78, 3.91, 6.93], [7.89, 2.93, 8.98], [4.3, 3.79, 0.9], [4.68, 5.5, 2.95], [4.96, 7.69, 1.89], [1.56, 0.29, 2.54], [8.99, 2.85, 2.79], [0.66, 2.45, 1.68], [10.21, 3.61, 9.78], [4.82, 1.56, 2.26], [3.15, 0.91, 9.06], [6.26, 2.21, 0.13], [2.6, 2.25, 3.57], [2.79, 1.86, 0.82], [7.27, 0.22, 9.49], [8.57, 7.75, 3.19], [4.95, 2.48, 4.66], [6.96, 6.32, 1.71], [0.68, 1.79, 7.11], [3.24, 3.4, 9.0], [3.85, 7.12, 8.81], [9.05, 5.44, 2.55], [0.72, 8.04, 9.54]], "Fe": [[7.65, 8.19, 5.76], [2.06, 8.79, 5.84], [7.27, 4.37, 7.16], [1.09, 0.31, 5.09], [2.52, 4.35, 2.27], [8.19, 3.87, 4.76], [5.93, 8.27, 9.13], [8.76, 6.3, 7.54], [2.08, 4.03, 6.97], [9.46, 10.48, 6.07], [0.81, 6.16, 5.76], [10.49, 8.42, 4.69], [7.78, 6.65, 9.86], [0.92, 1.58, 9.85], [9.34, 1.06, 8.41]], "Zr": [[3.2, 1.62, 6.6], [0.33, 4.26, 3.91], [8.58, 8.84, 8.33], [2.49, 7.07, 3.65], [0.37, 8.36, 1.69], [8.89, 1.76, 0.45], [6.8, 0.65, 4.86], [1.28, 5.76, 8.57], [5.77, 6.66, 7.05], [3.32, 4.44, 4.94], [4.73, 10.23, 10.5], [9.94, 3.92, 7.06], [3.03, 6.66, 0.46], [1.04, 10.1, 8.04], [5.78, 1.8, 7.99], [5.77, 4.68, 9.55], [3.7, 10.46, 4.28], [6.59, 3.65, 2.42], [9.52, 0.22, 2.98], [7.52, 8.95, 0.88]]}}, "density": {"method": "The volume that VASP's r²SCAN gave after the learned potential's quench.", "known_error": "Against 31 measured amorphous metals it was 3% high on average, and its root-mean-square error in a change was 9%.", "g_per_cm3": 7.53}}